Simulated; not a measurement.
{"formula": "La4Co3FeO12", "space_group": "P-1", "property": "electronic permittivity and Born charges", "method": {"name": "HSE06 perturbation theory, with the ions held, on the structure from r²SCAN+U (U = 2.3 eV on Co and 2.5 eV on Fe), in its magnetic order", "program": "dft", "known_error": "In our tests of HSE06 on 15 magnetic insulators, beside four in which it gave no value or didn't finish, the electronic permittivity was typically 6% from the measured one, and no crystal's mean error was much over 10%, except in two compounds of Eu, whose values were 20 and 51% too high."}, "notes": ["The indices and the reflectance, at normal incidence, hold well below the gap and above the vibrations, and the polarisability is by Clausius and Mossotti's relation. A single permittivity is a mean over directions, and the single index and the reflectance follow from the mean electronic permittivity. The principal indices are listed lowest first, and the birefringence is their spread.", "Tensors have x along a and y in the plane of a and b, and a Born tensor is that of the atom at its site's listed position, with a row for each direction of the field. An element's sites are numbered in the structure's order.", "The structure's stability wasn't tested in HSE06.", "The remaining notes are on the crystal's structure and ground state.", "In our tests on oxides, the gap in r²SCAN with a U missed measured ones by 0.5 eV on average, and was about as often too wide as too narrow.", "r²SCAN+U can choose the wrong magnetic order, or give one to a crystal that really has none."], "caution": "Some of these results are doubtful; see the notes after them.", "values": {"electronic_permittivity": 5.9, "refractive_index": 2.43, "principal_refractive_indices": [2.382, 2.419, 2.485], "birefringence": 0.103, "reflectance_below_the_gap": 0.174, "electronic_polarisability_Å3_per_formula_unit": 34.2, "electronic_permittivity_tensor": [[5.71, -0.01, -0.13], [-0.01, 5.86, 0.05], [-0.13, 0.05, 6.13]], "born_charges_e": [{"site": "La1", "mean": 4.27, "tensor": [[4.13, 0.05, -0.18], [0.02, 4.33, 0.03], [-0.19, 0.09, 4.35]]}, {"site": "La2", "mean": 4.27, "tensor": [[4.13, -0.03, -0.18], [-0.09, 4.34, 0.04], [-0.18, -0.02, 4.34]]}, {"site": "Co1", "mean": 4.38, "tensor": [[3.81, -0.16, -0.13], [0.16, 4.04, 0.06], [-0.07, 0.39, 5.28]]}, {"site": "Co2", "mean": 2.98, "tensor": [[2.82, 0.09, -0.12], [-0.08, 2.93, 0.15], [-0.15, -0.19, 3.2]]}, {"site": "Co3", "mean": 2.8, "tensor": [[2.79, 0.28, -0.09], [-0.25, 2.88, 0.08], [-0.08, -0.12, 2.74]]}, {"site": "Fe", "mean": 4.55, "tensor": [[4.4, -0.11, -0.14], [0.09, 4.61, -0.09], [-0.13, 0.16, 4.63]]}, {"site": "O1", "mean": -2.76, "tensor": [[-1.99, 0.01, 0.06], [0.01, -2.22, -0.03], [0.08, -0.1, -4.07]]}, {"site": "O2", "mean": -2.56, "tensor": [[-2.8, 0.63, 0.17], [0.69, -2.7, 0.02], [0.12, 0.05, -2.18]]}, {"site": "O3", "mean": -2.68, "tensor": [[-2.8, -0.73, 0.09], [-0.69, -2.95, -0.12], [0.1, -0.12, -2.28]]}, {"site": "O4", "mean": -2.57, "tensor": [[-2.68, -0.69, 0.09], [-0.6, -2.88, -0.13], [0.1, -0.11, -2.16]]}, {"site": "O5", "mean": -2.68, "tensor": [[-2.88, 0.73, 0.14], [0.73, -2.86, 0.05], [0.11, 0.08, -2.3]]}, {"site": "O6", "mean": -2.65, "tensor": [[-2.03, -0.02, 0.05], [-0.03, -2.29, 0.04], [0.08, 0, -3.62]]}]}, "structure": {"cell": {"a": 5.451, "b": 5.518, "c": 7.669, "alpha": 90.12, "beta": 91.09, "gamma": 89.95}, "sites": [["La", "2i", 0.0048, 0.5002, 0.7526], ["La", "2i", 0.4978, 0.0014, 0.2493], ["Co", "1a", 0, 0, 0], ["Co", "1b", 0, 0, 0.5], ["Co", "1e", 0.5, 0.5, 0], ["Fe", "1h", 0.5, 0.5, 0.5], ["O", "2i", 0.0022, 0.0527, 0.2489], ["O", "2i", 0.216, 0.7063, 0.0249], ["O", "2i", 0.218, 0.2726, 0.5277], ["O", "2i", 0.292, 0.2183, 0.9721], ["O", "2i", 0.2739, 0.7834, 0.4744], ["O", "2i", 0.4993, 0.555, 0.7537]], "relaxed_in": "r²SCAN+U (U = 2.3 eV on Co and 2.5 eV on Fe)", "starting_structure": "a calculated one from the Materials Project"}, "ground_state": {"method": "r²SCAN+U", "program": "dft", "energy_above_hull_meV_per_atom": 0, "magnetic_order": "ferromagnetic", "kind_of_order_is_decided_in_this_method": false}, "notes_on_the_results": {"notes": ["Where the gap without exact exchange is narrow or closed, as it is here, HSE06's electronic permittivity can be far off."]}, "run_times": {"this_property": ["HSE06 single point, with its SCF unconverged (20 atoms, 24 k-points, spin-polarised): 2.7 min on 16 vCPUs (Intel Xeon).", "HSE06 single point (20 atoms, 24 k-points, spin-polarised): 15 min on 16 vCPUs (Intel Xeon).", "HSE06 DFPT permittivity and Born charges with their ground state (20 atoms, 24 k-points, further k-points of its own for the field's response, spin-polarised): 18 min on 32 vCPUs (Intel Xeon).", "Together these used 14 vCPU-hours."]}}